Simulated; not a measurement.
{"formula": "Ba2MgPuS5", "space_group": "Cmc2_1", "property": "refractive index and optical absorption", "method": {"name": "r²SCAN+rVV10 by independent particles, moved to HSE06's gap, without excitons, local fields, phonons or spin–orbit coupling", "program": "dft", "known_error": "We have no test on magnets, and in our tests on 54 other crystals with direct gaps over 1.2 eV, it missed the refractive index measured below the gap by 3% on average."}, "notes": ["In a magnet one shift for all transitions is crude, and those within an ion's own shell, which colour many such crystals, are missing. With Pu, spin–orbit coupling could lower the edge by anything from almost nothing to about 1.2 eV, and no value from this spectrum is corrected for that. If p, d or f levels of Pu form a band edge, spin–orbit coupling mixes them, which can brighten a weak or forbidden transition, though not one that parity forbids, and can shrink the spread between polarisations. r²SCAN+rVV10 misplaces the f levels of Pu, so the transitions from or to them are unreliable.", "Spin–orbit coupling, which is left out, splits a partly filled f shell, and may change the gap and this spectrum markedly.", "The onsets share the error of HSE06's gap. We have no test on such magnets, and in our tests on four magnetic dioxides of actinides HSE06 missed the measured gap by 0.3 eV on average.", "Coordinates of k are in the reciprocal axes of the conventional cell.", "The remaining notes are on the crystal's structure and ground state.", "A partly filled 5f shell has several states in r²SCAN, and a calculation can end in one that is up to 0.1 eV per atom above the lowest, with another gap and another ranking of the magnetic orders.", "r²SCAN puts the filled 5f levels of plutonium too high and the empty ones too low, so the real gap may be much wider than r²SCAN's.", "With spin–orbit coupling a gap in r²SCAN+rVV10 is usually too narrow, so it needn't be nearer the real one than the gap without.", "r²SCAN+rVV10 can choose the wrong magnetic order, or give one to a crystal that really has none."], "caution": "The crystal's structure or ground state is in some doubt; see the notes after the results.", "structure": {"cell": {"a": 4.192, "b": 17.63, "c": 12.811}, "sites": [["Ba", "4a", 0, 0.1067, 0], ["Ba", "4a", 0, 0.1281, 0.3756], ["Mg", "4a", 0, 0.4516, 0.2383], ["Pu", "4a", 0, 0.2087, 0.6694], ["S", "4a", 0, 0.0564, 0.6405], ["S", "4a", 0, 0.2852, 0.0336], ["S", "4a", 0, 0.3105, 0.3062], ["S", "4a", 0, 0.3569, 0.6843], ["S", "4a", 0, 0.4964, 0.9087]], "relaxed_in": "r²SCAN+rVV10", "starting_structure": "a calculated one from the Alexandria database"}, "values": {"refractive_index_at_long_wavelengths": 2.41, "electronic_permittivity": 5.79, "refractive_index_at_589_nm": 2.52, "refractive_index_at_589_nm_by_polarisation": {"along a": 2.68, "along b": 2.47, "along c": 2.41}, "birefringence_at_long_wavelengths": 0.224, "birefringence_at_589_nm": 0.267, "abbe_number": null, "onset_of_direct_absorption_at_1_per_μm_eV": 1.68, "onset_above_band_gap_eV": 0.07, "onset_of_direct_absorption_at_10_per_μm_eV": 2.64, "direct_absorption_at_589_nm_per_μm": 8.5, "efficiency_of_an_ideal_solar_cell_0.5_μm_thick_by_direct_absorption_percent": 27.7}, "ground_state": {"method": "r²SCAN+rVV10", "program": "dft", "energy_above_hull_meV_per_atom": 18, "magnetic_order": "ferromagnetic", "kind_of_order_is_decided_in_this_method": false}, "notes_on_the_results": {"notes": ["Every transition is moved up by 0.78 eV, which makes the least direct gap 1.67 eV, as in HSE06. The band gap in HSE06 is 1.61 eV, and without phonons nothing is absorbed between the two.", "The transition across r²SCAN+rVV10's least direct gap, at the zone-boundary point k = (0.5, 0.5, 0), is forbidden or nearly so: its Kane energy 2|p|²/m is under 0.01 eV. The first transition at that point whose mean Kane energy is 1 eV or more lies 2.83 eV higher.", "Some polarisation reaches 1 per μm at 1.67 eV, and at 1.76 eV all of them do, a spread of 0.09 eV. By axis, it is first reached at 1.68 eV along a, 1.67 eV along b and 1.76 eV along c.", "Up to 9 eV, the mean ε₂, smoothed by 0.1 eV, has peaks of 4.6 at 4.9 eV and 7.4 at 7.5 eV.", "Light of 589 nm lies above the direct gap, so the index there is the real part of a complex one, which we haven't tested and which can change fast with the wavelength. The mean index doesn't rise from 656 nm to 486, where it is 2.61 and 2.54, so it has no Abbe number.", "Sunlight (AM1.5G) offers 25.2 mA/cm² above the band gap of 1.61 eV, of which a film 500 nm thick on a mirror, with no reflection at its front, absorbs 23.0 by direct transitions. With only the radiative loss of a perfect absorber with that gap, a film's efficiency would be 27.7%.", "The remaining notes are on the crystal's structure and ground state.", "The ground state's moments on plutonium are the spins alone, without the orbital moments that spin–orbit coupling brings. The real moments on plutonium, and their order, may be quite different, or they may vanish.", "The magnetic order is undecided, since the lowest states are too close to rank with confidence.", "The gap depends on the order: in r²SCAN+rVV10 and on the same k-points, another state, with opposed spins and no net moment, has a gap that is 0.07 eV wider."]}, "run_times": {"this_property": ["HSE06 single point with band energies, 2 runs (18 atoms, 20 k-points, bands at 5 k-points, spin-polarised): 15 to 17 min each on 16 vCPUs (Intel Xeon).", "PBEsol+U single point, 2 runs (18 atoms, 10 k-points, spin-polarised): 41 s to 1.8 min each on 4 vCPUs (Intel Xeon).", "PBEsol+U search for the lowest filling of the orbitals (18 atoms, 10 k-points, spin-polarised, light settings): 3.5 min on 4 vCPUs (Intel Xeon).", "r²SCAN+rVV10 single point with independent-particle optics, 2 runs (18 atoms, 120 k-points, spin-polarised): 3.3 min (1 k-point for the optics, 72 empty bands) and 17 min (130 empty bands, k·p interpolation between the k-points) on 16 vCPUs (Intel Xeon).", "Together these used 14 vCPU-hours."]}}